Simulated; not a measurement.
{"formula": "ZnIn2SeS3", "space_group": "P1", "property": "Pockels effect", "method": {"name": "r²SCAN perturbation theory for χ⁽²⁾, the Raman tensors and the Born charges, and r²SCAN+rVV10 finite displacements for the vibrations at Γ, in a clamped cell at 0 K and at low optical frequency", "program": "The DFT code, with our own scripts for combining those by Veithen, Gonze and Ghosez's formula", "known_error": "In our tests on ten bulk crystals with gaps over 1.5 eV in r²SCAN, a main entry was typically 16% from the measured one and 0.6 to 1.3 times it, but three or four times off against films of AlN and GaN, and other entries were rougher."}, "notes": ["r is in Voigt's notation, with x along a, y along b and z normal to both. Symmetry gives the entries that aren't listed, and all change sign in the inverted crystal.", "Each largest value is over all polarisations of the light and directions of the field. The field's sense, which isn't given, is the one that makes r positive, and its parts' signs follow that.", "A field E changes the refractive index n by −n³rE/2.", "The electrons' and the ions' parts are given for the six largest entries only.", "The remaining notes are on the crystal's structure and ground state.", "The gap in r²SCAN+rVV10 is typically 20 to 30% too narrow, by our tests."], "values": {"largest_r_pm_per_V": 4.49, "largest_n3r_pm_per_V": 64.8, "largest_n3r_over_the_permittivity_along_the_field_pm_per_V": 6.8, "of_the_largest_r": {"light_polarised": "at θ = 61° from z and φ = 47° from x", "field": "at θ = 45° from z and φ = 46° from x", "electrons_part_pm_per_V": 3.32, "ions_part_pm_per_V": 1.17, "clamped_permittivity_along_the_field": 9.58, "vibrations_that_give_most": [{"frequency_cm-1": 122, "part_pm_per_V": 1.21, "kinetic_energy": "59% on In and 28% on S"}, {"frequency_cm-1": 213, "part_pm_per_V": -0.56, "kinetic_energy": "66% on Se and 27% on In"}, {"frequency_cm-1": 226, "part_pm_per_V": 0.43, "kinetic_energy": "57% on S, 24% on In and 10% on Se"}]}, "r_pm_per_V": {"r63": -3.62, "r52": -3.11, "r41": -3.09, "r43": -0.46, "r22": -0.38, "r62": -0.36, "r32": -0.34, "r21": -0.33, "r11": -0.31, "r23": -0.17, "r61": -0.13, "r13": -0.09, "r42": 0.08, "r31": 0.07, "r12": -0.05, "r33": 0.03, "r53": -0.02, "r51": 0.01}, "electrons_parts_pm_per_V": {"r63": -2.6, "r52": -2.6, "r41": -2.59, "r43": -0.26, "r22": -0.15, "r62": -0.23}, "ions_parts_pm_per_V": {"r63": -1.02, "r52": -0.52, "r41": -0.5, "r43": -0.19, "r22": -0.23, "r62": -0.13}, "refractive_indices_for_light_polarised": {"at θ = 69° from z and φ = 133° from x": 2.424, "at θ = 49° from z and φ = 22° from x": 2.434, "at θ = 49° from z and φ = −118° from x": 2.442}}, "structure": {"cell": {"a": 5.517, "b": 5.527, "c": 6.79, "alpha": 113.39, "beta": 113.33, "gamma": 90.5}, "sites": [["Zn", "1a", 0, 0, 0], ["In", "1a", 0.5049, 0.492, 0.9967], ["In", "1a", 0.7464, 0.2371, 0.4915], ["Se", "1a", 0.1351, 0.6498, 0.7246], ["S", "1a", 0.3532, 0.3751, 0.2514], ["S", "1a", 0.6205, 0.0905, 0.744], ["S", "1a", 0.9047, 0.8644, 0.2512]], "relaxed_in": "r²SCAN+rVV10", "starting_structure": "a calculated one from the Open Quantum Materials Database"}, "ground_state": {"method": "r²SCAN+rVV10", "program": "dft", "energy_above_hull_meV_per_atom": 25, "magnetic_order": "none"}, "notes_on_the_results": {"notes": ["The electrons' response keeps r²SCAN's own gap, which is about 1.8 eV on its k-mesh, though a mesh can miss the band edges. The cell is clamped, as above its acoustic resonances, so the part that a piezoelectric strain adds is left out.", "The product n³r is largest for about the same light and field as r.", "The ratio of n³r to the clamped permittivity along the field is largest for about the same light and field as r."]}, "run_times": {"this_property": ["r²SCAN DFPT Raman tensors and χ⁽²⁾ with their ground state (7 atoms, 4×4×4 k-mesh, 384-point k-mesh for the density and further k-points of its own for the field's response): 10 min on 16 vCPUs (AMD EPYC).", "r²SCAN+rVV10 finite-difference Γ-point phonons with their ground state (7 atoms, 100 k-points): 89 s on 16 vCPUs (AMD EPYC).", "r²SCAN DFPT permittivity and Born charges with their ground state (7 atoms, 100 k-points, 294-point k-mesh for the density and further k-points of its own for the field's response): 67 s on 16 vCPUs (AMD EPYC).", "Together these used 3.5 vCPU-hours."]}}